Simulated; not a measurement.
{"series": "AlCl2* → AlCl* + Cl*, on the clean faces of conductors", "what_changes": "the face", "about": "These values are gathered from the members' own records, and the series may have further members that aren't given here. A pair of members is compared in the methods that have both. The methods disagree on it if two put it in opposite orders, each by more than any stated margin, and it's otherwise too close to tell if one is within that margin. Signs are counted likewise. A percentage is null where the mean size is within the margin. Agreement between methods doesn't show that they're right.", "quantities": [{"quantity": "the reaction's energy, in eV", "methods_and_checks": ["Plane-wave PAW DFT. rev-vdW-DF2 made the structures and vibrations, from starts that learned potentials proposed, and r²SCAN+rVV10, optB88-vdW and RPBE are single points on those structures. optB88-vdW is close kin to rev-vdW-DF2, so their agreement shows little, and RPBE has no dispersion, so it binds large fragments too weakly. A star marks what is adsorbed. Each fragment is alone in its cell on a clean face, where a film that grows is crowded and rough. Energies are electronic, with no zero-point energy unless they say so. Against 9 binding energies of H, O and small molecules on Ru, Rh and Ir, derived from measurements, the mean absolute error was 0.33 eV (29% of the mean size) in rev-vdW-DF2, 0.49 (43%) in r²SCAN+rVV10, 0.33 (29%) in optB88-vdW and 0.29 (25%) in RPBE. In rev-vdW-DF2, all of them were too strong. RPBE's error is mostly that of NH₃ and two alkanes, which it binds too weakly or not at all. In rev-vdW-DF2, 7 differences between them of over 0.2 eV (0.61 on average) were 25% off, and 100% had the right sign. So rev-vdW-DF2 missed our pass mark (0.2 eV and 25%, with differences under 50% off and 85% right in sign). Trends between faces are barely tested. No measured case had a halogen, a precursor or a large ligand, or was on Mo or a compound. In all 26 whole reactions that were checked against tabulated enthalpies (of metal halides, carbonyls and RuO₄), all four methods put the way from the gaseous precursor to the film too far uphill, by a mean 1.6 to 1.9 eV a molecule (47% to 57% of the mean size). Their spread doesn't show this error, and how it's shared among the steps is unknown."], "members": [{"member": "Al₃Sc(111)", "rev-vdW-DF2": -0.07, "r²SCAN+rVV10": -0.12, "optB88-vdW": -0.04, "RPBE": -0.08}, {"member": "Al₃Ta(110)", "rev-vdW-DF2": 0.51, "r²SCAN+rVV10": 0.61, "optB88-vdW": 0.49, "RPBE": 0.45}, {"member": "Al₃Ti(110)", "rev-vdW-DF2": 0.34, "r²SCAN+rVV10": 0.35, "optB88-vdW": 0.34, "RPBE": 0.27}, {"member": "Co(0001)", "rev-vdW-DF2": -0.3, "r²SCAN+rVV10": -0.41, "optB88-vdW": -0.24, "RPBE": -0.2}, {"member": "CoAl(110)", "rev-vdW-DF2": -0.33, "r²SCAN+rVV10": -0.38, "optB88-vdW": -0.27, "RPBE": -0.22}, {"member": "Cu(111)", "rev-vdW-DF2": 0.19, "r²SCAN+rVV10": 0.07, "optB88-vdW": 0.25, "RPBE": 0.31}, {"member": "D0₂₃-ZrAl₃(110)", "rev-vdW-DF2": 0.1, "r²SCAN+rVV10": 0.02, "optB88-vdW": 0.12, "RPBE": 0.02}, {"member": "Ir(111)", "rev-vdW-DF2": 0.05, "r²SCAN+rVV10": -0.01, "optB88-vdW": 0.14, "RPBE": 0.18}, {"member": "IrAl(110)", "rev-vdW-DF2": 0.11, "r²SCAN+rVV10": 0.04, "optB88-vdW": 0.19, "RPBE": 0.18}, {"member": "Mo(110)", "rev-vdW-DF2": -0.66, "r²SCAN+rVV10": -0.74, "optB88-vdW": -0.64, "RPBE": -0.83}, {"member": "Mo(111)", "rev-vdW-DF2": -0.28, "r²SCAN+rVV10": -0.34, "optB88-vdW": -0.27, "RPBE": -0.21}, {"member": "Mo(321)", "rev-vdW-DF2": -0.83, "r²SCAN+rVV10": -0.92, "optB88-vdW": -0.81, "RPBE": -0.88}, {"member": "Ni(111)", "rev-vdW-DF2": -0.25, "r²SCAN+rVV10": -0.31, "optB88-vdW": -0.18, "RPBE": -0.11}, {"member": "NiAl(100)", "rev-vdW-DF2": -0.57, "r²SCAN+rVV10": -0.63, "optB88-vdW": -0.57, "RPBE": -0.66}, {"member": "NiAl(110)", "rev-vdW-DF2": 0.41, "r²SCAN+rVV10": 0.33, "optB88-vdW": 0.46, "RPBE": 0.5}, {"member": "Ni₂Al₃(10-11)", "rev-vdW-DF2": -0.5, "r²SCAN+rVV10": -0.6, "optB88-vdW": -0.46, "RPBE": -0.63}, {"member": "Rh(100)", "rev-vdW-DF2": -0.65, "r²SCAN+rVV10": -0.76, "optB88-vdW": -0.57, "RPBE": -0.45}, {"member": "Rh(111)", "rev-vdW-DF2": -0.22, "r²SCAN+rVV10": -0.27, "optB88-vdW": -0.14, "RPBE": -0.07}, {"member": "Rh(211)", "rev-vdW-DF2": -0.39, "r²SCAN+rVV10": -0.34, "optB88-vdW": -0.41, "RPBE": -0.59}, {"member": "RhAl(110)", "rev-vdW-DF2": -0.09, "r²SCAN+rVV10": -0.19, "optB88-vdW": -0.02, "RPBE": 0.03}, {"member": "Ru(0001)", "rev-vdW-DF2": -0.47, "r²SCAN+rVV10": -0.49, "optB88-vdW": -0.39, "RPBE": -0.34}, {"member": "RuAl(100)", "rev-vdW-DF2": 0.1, "r²SCAN+rVV10": 0.47, "optB88-vdW": 0.07, "RPBE": 0.06}, {"member": "RuAl(110)", "rev-vdW-DF2": -0.18, "r²SCAN+rVV10": -0.18, "optB88-vdW": -0.12, "RPBE": -0.07}, {"member": "W(110)", "note": "AlCl2* has a pose 0.23 eV lower in rev-vdW-DF2 that counts as broken, though its Al–Cl distance is only 3.06 Å, so its energy depends on where a bond is taken to end.", "rev-vdW-DF2": -0.63, "r²SCAN+rVV10": -0.74, "optB88-vdW": -0.59, "RPBE": -0.81}, {"member": "γ-TiAl(110)", "rev-vdW-DF2": 0.24, "r²SCAN+rVV10": 0.27, "optB88-vdW": 0.24, "RPBE": 0.21}, {"member": "η₂-CuAl(001)", "rev-vdW-DF2": 0.0, "r²SCAN+rVV10": 0.17, "optB88-vdW": -0.07, "RPBE": -0.07}, {"member": "θ-CuAl₂(001)", "rev-vdW-DF2": 0.21, "r²SCAN+rVV10": 0.35, "optB88-vdW": 0.29, "RPBE": 0.28}, {"member": "θ-CuAl₂(101)", "rev-vdW-DF2": -0.06, "r²SCAN+rVV10": -0.18, "optB88-vdW": 0.01, "RPBE": -0.15}], "agreement": {"margin": 0.05, "all methods but RPBE": {"on_each_member's_sign": {"agree": 21, "disagree": 1, "too_close_to_tell": 6}, "on_each_pair's_order": {"agree": 324, "disagree": 13, "too_close_to_tell": 41}}, "all methods": {"on_each_member's_sign": {"agree": 21, "disagree": 1, "too_close_to_tell": 6}, "on_each_pair's_order": {"agree": 308, "disagree": 22, "too_close_to_tell": 48}}, "r²SCAN+rVV10 against rev-vdW-DF2": {"on_each_member's_sign": {"agree": 24, "disagree": 0, "too_close_to_tell": 4}, "on_each_pair's_order": {"agree": 334, "disagree": 9, "too_close_to_tell": 35}, "mean_difference": -0.0254, "mean_absolute_difference_as_percent_of_the_mean_size": 28.0, "mean_absolute_difference_in_changes_between_members_as_percent_of_their_mean_size": 25.5}, "optB88-vdW against rev-vdW-DF2": {"on_each_member's_sign": {"agree": 23, "disagree": 0, "too_close_to_tell": 5}, "on_each_pair's_order": {"agree": 343, "disagree": 1, "too_close_to_tell": 34}, "mean_difference": 0.0368, "mean_absolute_difference_as_percent_of_the_mean_size": 15.0, "mean_absolute_difference_in_changes_between_members_as_percent_of_their_mean_size": 11.2}, "RPBE against rev-vdW-DF2": {"on_each_member's_sign": {"agree": 24, "disagree": 0, "too_close_to_tell": 4}, "on_each_pair's_order": {"agree": 327, "disagree": 7, "too_close_to_tell": 44}, "mean_difference": 0.0121, "mean_absolute_difference_as_percent_of_the_mean_size": 33.0, "mean_absolute_difference_in_changes_between_members_as_percent_of_their_mean_size": 31.9}}}, {"quantity": "the barrier, as the rise from the reactants to the highest of them, the top and the products, in eV", "methods_and_checks": ["Plane-wave PAW DFT. rev-vdW-DF2 made the structures and vibrations, from starts that learned potentials proposed, and r²SCAN+rVV10, optB88-vdW and RPBE are single points on those structures. optB88-vdW is close kin to rev-vdW-DF2, so their agreement shows little, and RPBE has no dispersion, so it binds large fragments too weakly. A star marks what is adsorbed. Each fragment is alone in its cell on a clean face, where a film that grows is crowded and rough. Energies are electronic, with no zero-point energy unless they say so. Against 15 barriers of small molecules on Ru, Rh, Ir and NiAl, derived from measurements (three are those of functionals that match molecular beams, one of them RPBE), the mean absolute error was 0.41 eV (46% of the mean size) in rev-vdW-DF2, 0.50 (55%) in r²SCAN+rVV10, 0.35 (39%) in optB88-vdW and 0.16 (18%) in RPBE. On average rev-vdW-DF2 put the 7 from the gas 0.56 eV (77%) too low, the 5 splittings on the surface 0.29 eV (31%) too low and the 3 recombinations 0.28 eV (22%) too high. In rev-vdW-DF2, 29 differences between them of over 0.2 eV (0.87 on average) were 58% off, and 86% had the right sign. So rev-vdW-DF2 missed our pass mark (0.2 eV and 25%, with differences under 50% off and 85% right in sign). RPBE met it. Trends between faces are barely tested. No measured case had a halogen, a precursor or a large ligand, or was on Mo or a silicide. In all 26 whole reactions that were checked against tabulated enthalpies (of metal halides, carbonyls and RuO₄), all four methods put the way from the gaseous precursor to the film too far uphill, by a mean 1.6 to 1.9 eV a molecule (47% to 57% of the mean size). Their spread doesn't show this error, and how it's shared among the steps is unknown."], "members": [{"member": "Al₃Sc(111)", "rev-vdW-DF2": 0.21, "r²SCAN+rVV10": 0.22, "optB88-vdW": 0.21, "RPBE": 0.17}, {"member": "Al₃Ta(110)", "rev-vdW-DF2": 0.51, "r²SCAN+rVV10": 0.61, "optB88-vdW": 0.49, "RPBE": 0.48}, {"member": "Al₃Ti(110)", "rev-vdW-DF2": 0.36, "r²SCAN+rVV10": 0.4, "optB88-vdW": 0.36, "RPBE": 0.33}, {"member": "Co(0001)", "rev-vdW-DF2": 0.03, "r²SCAN+rVV10": 0.0, "optB88-vdW": 0.05, "RPBE": 0.08}, {"member": "CoAl(110)", "rev-vdW-DF2": 0.19, "r²SCAN+rVV10": 0.22, "optB88-vdW": 0.21, "RPBE": 0.23}, {"member": "Cu(111)", "rev-vdW-DF2": 0.29, "r²SCAN+rVV10": 0.25, "optB88-vdW": 0.34, "RPBE": 0.41}, {"member": "D0₂₃-ZrAl₃(110)", "rev-vdW-DF2": 0.26, "r²SCAN+rVV10": 0.29, "optB88-vdW": 0.26, "RPBE": 0.23}, {"member": "Ir(111)", "rev-vdW-DF2": 0.36, "r²SCAN+rVV10": 0.38, "optB88-vdW": 0.37, "RPBE": 0.39}, {"member": "IrAl(110)", "rev-vdW-DF2": 0.27, "r²SCAN+rVV10": 0.22, "optB88-vdW": 0.31, "RPBE": 0.34}, {"member": "Mo(110)", "rev-vdW-DF2": 0.02, "r²SCAN+rVV10": 0.04, "optB88-vdW": 0.02, "RPBE": 0.05}, {"member": "Mo(111)", "rev-vdW-DF2": 0.16, "r²SCAN+rVV10": 0.2, "optB88-vdW": 0.14, "RPBE": 0.12}, {"member": "Mo(321)", "rev-vdW-DF2": 0.12, "r²SCAN+rVV10": 0.1, "optB88-vdW": 0.13, "RPBE": 0.09}, {"member": "Ni(111)", "rev-vdW-DF2": 0.1, "r²SCAN+rVV10": 0.09, "optB88-vdW": 0.12, "RPBE": 0.17}, {"member": "NiAl(100)", "rev-vdW-DF2": 0.14, "r²SCAN+rVV10": 0.2, "optB88-vdW": 0.12, "RPBE": 0.12}, {"member": "NiAl(110)", "note": "On a rigid slab the saddle has no imaginary mode, so its lowest one is left out of the rates.", "rev-vdW-DF2": 0.45, "r²SCAN+rVV10": 0.43, "optB88-vdW": 0.48, "RPBE": 0.54}, {"member": "Ni₂Al₃(10-11)", "rev-vdW-DF2": 0.18, "r²SCAN+rVV10": 0.09, "optB88-vdW": 0.2, "RPBE": 0.2}, {"member": "Rh(100)", "rev-vdW-DF2": 0.01, "r²SCAN+rVV10": 0.0, "optB88-vdW": 0.03, "RPBE": 0.11}, {"member": "Rh(111)", "rev-vdW-DF2": 0.17, "r²SCAN+rVV10": 0.17, "optB88-vdW": 0.2, "RPBE": 0.23}, {"member": "Rh(211)", "rev-vdW-DF2": 0.01, "r²SCAN+rVV10": 0.07, "optB88-vdW": 0.01, "RPBE": 0.0}, {"member": "RhAl(110)", "rev-vdW-DF2": 0.13, "r²SCAN+rVV10": 0.08, "optB88-vdW": 0.17, "RPBE": 0.21}, {"member": "Ru(0001)", "rev-vdW-DF2": 0.05, "r²SCAN+rVV10": 0.04, "optB88-vdW": 0.07, "RPBE": 0.09}, {"member": "RuAl(100)", "rev-vdW-DF2": 0.34, "r²SCAN+rVV10": 0.72, "optB88-vdW": 0.32, "RPBE": 0.41}, {"member": "RuAl(110)", "rev-vdW-DF2": 0.11, "r²SCAN+rVV10": 0.12, "optB88-vdW": 0.14, "RPBE": 0.17}, {"member": "W(110)", "note": "AlCl2* has a pose 0.23 eV lower in rev-vdW-DF2 that counts as broken, though its Al–Cl distance is only 3.06 Å, so its energy depends on where a bond is taken to end.", "rev-vdW-DF2": 0.04, "r²SCAN+rVV10": 0.05, "optB88-vdW": 0.02, "RPBE": 0.0}, {"member": "γ-TiAl(110)", "rev-vdW-DF2": 0.32, "r²SCAN+rVV10": 0.36, "optB88-vdW": 0.3, "RPBE": 0.3}, {"member": "η₂-CuAl(001)", "rev-vdW-DF2": 0.42, "r²SCAN+rVV10": 0.71, "optB88-vdW": 0.31, "RPBE": 0.23}, {"member": "θ-CuAl₂(001)", "rev-vdW-DF2": 0.42, "r²SCAN+rVV10": 0.57, "optB88-vdW": 0.45, "RPBE": 0.35}, {"member": "θ-CuAl₂(101)", "rev-vdW-DF2": 0.3, "r²SCAN+rVV10": 0.26, "optB88-vdW": 0.36, "RPBE": 0.3}], "agreement": {"margin": 0.05, "all methods but RPBE": {"on_each_member's_sign": {"agree": 22, "disagree": 0, "too_close_to_tell": 6}, "on_each_pair's_order": {"agree": 253, "disagree": 10, "too_close_to_tell": 115}}, "all methods": {"on_each_member's_sign": {"agree": 22, "disagree": 0, "too_close_to_tell": 6}, "on_each_pair's_order": {"agree": 228, "disagree": 26, "too_close_to_tell": 124}}, "r²SCAN+rVV10 against rev-vdW-DF2": {"on_each_member's_sign": {"agree": 22, "disagree": 0, "too_close_to_tell": 6}, "on_each_pair's_order": {"agree": 273, "disagree": 4, "too_close_to_tell": 101}, "mean_difference": 0.0329, "mean_absolute_difference_as_percent_of_the_mean_size": 27.8, "mean_absolute_difference_in_changes_between_members_as_percent_of_their_mean_size": 54.5}, "optB88-vdW against rev-vdW-DF2": {"on_each_member's_sign": {"agree": 22, "disagree": 0, "too_close_to_tell": 6}, "on_each_pair's_order": {"agree": 289, "disagree": 1, "too_close_to_tell": 88}, "mean_difference": 0.00786, "mean_absolute_difference_as_percent_of_the_mean_size": 11.4, "mean_absolute_difference_in_changes_between_members_as_percent_of_their_mean_size": 19.5}, "RPBE against rev-vdW-DF2": {"on_each_member's_sign": {"agree": 22, "disagree": 0, "too_close_to_tell": 6}, "on_each_pair's_order": {"agree": 264, "disagree": 11, "too_close_to_tell": 103}, "mean_difference": 0.0136, "mean_absolute_difference_as_percent_of_the_mean_size": 24.8, "mean_absolute_difference_in_changes_between_members_as_percent_of_their_mean_size": 41.8}}}]}